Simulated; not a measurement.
{"formula": "BaAuZn2Al", "space_group": "Imm2", "property": "plasma frequency and Fermi velocity", "method": {"name": "r²SCAN", "program": "The DFT code and BoltzTraP2 26.3.1", "known_error": "In our tests on 28 metals, its plasma frequencies missed the measured ones by 13% in the median and were mostly too high, most of all in the magnets Fe and FeSn, at 1.7 and 2.6 times the measured."}, "notes": ["BoltzTraP2 interpolated the bands from 322 irreducible k-points. The sums over the Fermi surface are at 300 K, without spin–orbit coupling. The plasma frequency is Drude's, unscreened. All electrons are taken to have one mean free path λ, which isn't calculated. Correlations that make electrons heavier are left out."], "values": {"plasma_frequency_eV": 4.54, "rms_fermi_velocity_1e5_m_per_s": 5.81, "resistivity_times_mean_free_path_1e-16_ohm_m2": 15.8, "lowest_plasma_frequency_eV": 3.96, "highest_plasma_frequency_eV": 4.96, "resistivity_times_mean_free_path_along_best_axis_1e-16_ohm_m2": 13.4, "resistivity_times_mean_free_path_along_worst_axis_1e-16_ohm_m2": 21.9}, "structure": {"cell": {"a": 4.474, "b": 4.524, "c": 11.099}, "sites": [["Ba", "2a", 0, 0, 0], ["Au", "2a", 0, 0, 0.3729], ["Zn", "2a", 0, 0, 0.6265], ["Zn", "2b", 0, 0.5, 0.2441], ["Al", "2b", 0, 0.5, 0.7505]], "relaxed_in": "r²SCAN", "starting_structure": "a calculated one from the Alexandria database"}, "ground_state": {"method": "r²SCAN", "program": "dft", "energy_above_hull_meV_per_atom": 77, "magnetic_order": "none"}, "notes_on_the_results": {"notes": ["The plasma frequency is 4.96 eV along a, 4.65 along b and 3.96 along c, with a root mean square of 4.54. On their own k-mesh, these sums have 0.52 states per eV and atom at the Fermi level.", "The resistivity times λ is 13.4 × 10⁻¹⁶ Ω m² along a, 14.4 along b and 21.9 along c, with a harmonic mean of 15.8."]}, "run_times": {"this_property": ["r²SCAN single point with band energies, 3 runs (5 atoms, 432 k-points): from 29 s (bands at 132 k-points) to 71 s (bands at 320 k-points) on 4 vCPUs (Intel Xeon), summing to 2.7 min.", "BoltzTraP2, band interpolation and Boltzmann transport, 2 runs (5 atoms, 4 bands): 8 s (132 irreducible k-points) and 9 s (322 irreducible k-points) on 4 vCPUs (AMD EPYC).", "Together these used 12 vCPU-minutes."]}}